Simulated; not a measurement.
{"formula": "Hg4BeSe5", "space_group": "I-4", "property": "Seebeck coefficient against doping and temperature", "of": {"carriers": "holes"}, "method": {"name": "Boltzmann equation at a constant relaxation time, on HSE06's bands with spin–orbit coupling, as our own script fitted them to its levels and r²SCAN's", "program": "The DFT code and BoltzTraP2 26.3.1", "known_error": "In our tests on five undoped semimetals at 300 K, it had the wrong sign in two, and missed the measured coefficients by 8 to 79 μV/K, while it gave another, Fe₂VAl, a false gap of about 1 eV. In later tests with the DFT code on ScAs and WSi₂, whose bands overlap by over 1 eV, it had the right signs, and missed their small coefficients by up to 7 μV/K. In our tests on 16 doped crystals with gaps under 1 eV in r²SCAN, it missed 66 measured coefficients by 20 μV/K in the median, and nine in ten by under 70."}, "notes": ["BoltzTraP2 interpolated the bands from 188 k-points that symmetry leaves distinct, and misses further points near the edges by about 1 meV.", "The undoped values hang on the gap, and the coefficient above all on the assumption that electrons and holes have the same relaxation time. At 300 and 600 K they hold only for a perfect crystal, since a real one's defects can outnumber so few carriers. At 300 K the coefficient can be tens of μV/K off, since the sums count no state over 18 kT from the Fermi level.", "Each mass is that of one parabolic band with as many holes and the same conductivity or Seebeck coefficient. Those are of the holes alone, and count the undoped crystal's own among them.", "The values without an axis are for grains of all orientations side by side.", "While one sign of carrier conducts, the coefficient depends on how the relaxation time changes with energy, and not on its length. The second set of values has scattering in proportion to the density of states, which in doped crystals missed measurements by more, nearly always falling short, and sometimes had the wrong sign.", "Doping only moves the Fermi level in the static crystal's bands, which is crude at 10²¹ per cm³. Phonon drag and polarons are left out, and whether the crystal can be so doped or so heated isn't calculated.", "The remaining notes are on the crystal's structure and ground state.", "With spin–orbit coupling a gap in r²SCAN+rVV10 is usually too narrow, so it needn't be nearer the real one than the gap without."], "caution": "Some of these results are doubtful; see the notes after them.", "values": {"net_doping_per_cm3": [1e+18, 1e+19, 1e+20, 1e+21], "seebeck_coefficient_microvolt_per_K": {"300 K": [478, 286, 122, 44], "600 K": [541, 390, 206, 83], "900 K": [-73, 417, 266, 115]}, "seebeck_coefficient_with_scattering_by_density_of_states_microvolt_per_K": {"300 K": [391, 209, 74, 13], "600 K": [-279, 287, 137, 28], "900 K": [-301, -242, 163, 46]}, "seebeck_coefficient_by_axis_microvolt_per_K": {"a": {"300 K": [478, 286, 123, 44], "600 K": [543, 391, 207, 83], "900 K": [-64, 418, 267, 115]}, "c": {"300 K": [478, 285, 121, 43], "600 K": [536, 389, 206, 83], "900 K": [-91, 413, 266, 116]}}, "conductivity_over_relaxation_time_1e18_per_ohm_m_s": {"300 K": [0.043, 0.42, 4.0, 32], "600 K": [0.04, 0.39, 3.7, 31], "900 K": [0.15, 0.37, 3.4, 29]}, "conductivity_over_relaxation_time_by_axis_1e18_per_ohm_m_s": {"a": {"300 K": [0.044, 0.44, 4.1, 33], "600 K": [0.042, 0.4, 3.9, 32], "900 K": [0.16, 0.38, 3.6, 30]}, "c": {"300 K": [0.04, 0.4, 3.7, 29], "600 K": [0.038, 0.36, 3.5, 29], "900 K": [0.15, 0.34, 3.2, 27]}}, "undoped_seebeck_coefficient_microvolt_per_K": {"300 K": -700, "600 K": -341, "900 K": -226}, "undoped_seebeck_coefficient_with_scattering_by_density_of_states_microvolt_per_K": {"300 K": -821, "600 K": -392, "900 K": -250}, "undoped_seebeck_coefficient_by_axis_microvolt_per_K": {"a": {"300 K": -695, "600 K": -337, "900 K": -221}, "c": {"300 K": -711, "600 K": -350, "900 K": -234}}, "undoped_conductivity_over_relaxation_time_1e18_per_ohm_m_s": {"300 K": 6.6e-05, "600 K": 0.026, "900 K": 0.23}, "undoped_conductivity_over_relaxation_time_by_axis_1e18_per_ohm_m_s": {"a": {"300 K": 6.6e-05, "600 K": 0.026, "900 K": 0.23}, "c": {"300 K": 6.6e-05, "600 K": 0.025, "900 K": 0.23}}, "undoped_carriers_of_each_sign_per_cm3": {"300 K": 130000000000000.0, "600 K": 6.2e+16, "900 K": 6.6e+17}, "fermi_level_below_the_valence_band_top_eV": {"300 K": [-0.07, -0.01, 0.08, 0.31], "600 K": [-0.21, -0.09, 0.05, 0.29], "900 K": [-0.36, -0.2, -0.01, 0.27]}, "conductivity_mass_in_electron_masses": {"300 K": [0.66, 0.67, 0.71, 0.88], "600 K": [0.73, 0.73, 0.76, 0.91], "900 K": [0.8, 0.8, 0.82, 0.96]}, "seebeck_mass_in_electron_masses": {"300 K": [0.89, 0.91, 1.0, 1.5], "600 K": [1.0, 1.0, 1.1, 1.5], "900 K": [1.2, 1.2, 1.2, 1.4]}, "highest_power_factor_over_relaxation_time_1e10_W_per_m_K2_s": {"300 K": 6.2, "600 K": 22, "900 K": 39}, "doping_at_that_power_factor_per_cm3": {"300 K": 1e+21, "600 K": 1e+21, "900 K": 9e+20}, "seebeck_coefficient_at_that_power_factor_microvolt_per_K": {"300 K": 44, "600 K": 85, "900 K": 124}, "with_a_coefficient_of_at_least_100_microvolt_per_K": {"highest_power_factor_over_relaxation_time_1e10_W_per_m_K2_s": {"300 K": 6.0, "600 K": 21}, "doping_at_that_power_factor_per_cm3": {"300 K": 1e+20, "600 K": 6e+20}, "seebeck_coefficient_at_that_power_factor_microvolt_per_K": {"300 K": 120, "600 K": 101}}, "gap_of_these_bands_eV": 0.5}, "structure": {"cell": {"a": 9.336, "c": 5.957}, "sites": [["Hg", "8g", 0.1011, 0.2874, 0.4983], ["Be", "2a", 0, 0, 0], ["Se", "2c", 0, 0.5, 0.25], ["Se", "8g", 0.0843, 0.8201, 0.789]], "relaxed_in": "r²SCAN+rVV10", "starting_structure": "a calculated one, made by putting other elements into a structure from the Materials Project or the Crystallography Open Database and relaxing it with the learned potential PET-OMat"}, "ground_state": {"method": "r²SCAN+rVV10", "program": "dft", "energy_above_hull_meV_per_atom": 35, "magnetic_order": "none"}, "notes_on_the_results": {"notes": ["The bands are r²SCAN's, corrected by a fit to HSE06's own levels at 48 k-points. Near the edges the fit misses a point that is left out of it by about 5 meV, on average.", "The bands have a gap of 0.50 eV, against a gap of 0.07 eV in r²SCAN with spin–orbit coupling. HSE06 was made self-consistent on a thin k-mesh, which can widen a narrow gap by about 0.05 eV.", "Within 0.3 eV of their top, the valence bands have maxima at Γ (one valley) and at Γ (one valley, 0.03 eV lower).", "The undoped crystal's own electrons and holes change the coefficient by 10 μV/K or more up to 10¹⁸ per cm³ at 600 K and up to 10¹⁹ at 900 K, and the second set's often at heavier doping and lower temperature too. Those values, of which some even have their sign reversed, hang on the gap, and on giving electrons and holes the same relaxation time.", "The highest power factor is sought among the dopings of 10¹⁷ to 10²¹ per cm³ that give the coefficient the carriers' own sign, and leave the Fermi level within 0.5 eV of the gap. At 300 K it is still rising at one of those limits. At 300 and 600 K its coefficient is under 100 μV/K in size, so the carriers' own conduction of heat would leave a poor thermoelectric.", "The remaining notes are on the crystal's structure and ground state.", "In r²SCAN+rVV10, a gap as narrow as this crystal's is often half the real one, or less."]}, "run_times": {"this_property": ["r²SCAN single point, 2 runs (10 atoms): 8 s (32 k-points) and 15 s (160 k-points) on 4 vCPUs (AMD EPYC).", "r²SCAN single point with band energies (10 atoms, 96 k-points, bands at 91 k-points): 10 s on 16 vCPUs (AMD EPYC).", "r²SCAN single point with band energies, 2 runs (10 atoms, 96 k-points, bands at 3 k-points): 10 s each on 4 vCPUs (AMD EPYC).", "r²SCAN+SOC single point with band energies, 8 runs (10 atoms, 81 k-points): from 18 s (bands at 3 k-points) to 60 s (bands at 63 k-points) on 16 vCPUs (AMD EPYC), summing to 4.2 min.", "Gaussian-process model of a hybrid's correction to the bands, 4 runs: 1 to 3 s each on 4 vCPUs (AMD EPYC), summing to 8 s.", "HSE06+SOC single point with band energies, 6 runs (10 atoms, 3×3×3 k-mesh, light settings): from 2.4 min (bands at 6 k-points) to 2.9 min (bands at 9 k-points) on 32 vCPUs (AMD EPYC), summing to 16 min.", "BoltzTraP2, band interpolation and Boltzmann transport (10 atoms, 10 bands, 188 irreducible k-points): 12 s on 4 vCPUs (AMD EPYC).", "BoltzTraP2, band interpolation and search for valleys (10 atoms, 10 bands, 188 irreducible k-points): 10 s on 4 vCPUs (AMD EPYC).", "Together these used 9.5 vCPU-hours."]}}